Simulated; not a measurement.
{"formula": "(NH4)4P4S8·2H2O", "space_group": "Pbam", "property": "band gap", "method": {"name": "HSE06, without phonons or spin–orbit coupling, but for the values that name the coupling", "program": "dft", "known_error": ""}, "notes": ["HSE06's band edges were sought on its k-mesh, at points where the ground state's bands lie at or near their edges, and where its own levels pointed to a narrower gap. So a place that symmetry doesn't fix is usually taken from those bands, and is only rough.", "Coordinates of k are in the reciprocal axes of the conventional cell."], "values": {"band_gap_eV": 3.57, "gap_type": "indirect", "valence_top_at": "zone-boundary point k = (0, 0, 0.5)", "conduction_bottom_at": "near k = (0.11, 0, 0)", "least_direct_gap_eV": 3.71, "least_direct_gap_at": "near k = (0, 0, 0.4)", "band_gap_with_spin_orbit_eV": 3.57}, "structure": {"cell": {"a": 8.143, "b": 14.008, "c": 8.645}, "sites": [["N", "4g", 0.1973, 0.1905, 0], ["N", "4h", 0.1151, 0.8415, 0.5], ["H", "4g", 0.0713, 0.1856, 0], ["H", "4g", 0.2382, 0.2607, 0], ["H", "4h", 0.2399, 0.8312, 0.5], ["H", "4h", 0.0918, 0.9133, 0.5], ["H", "8i", 0.065, 0.8088, 0.4044], ["H", "8i", 0.1843, 0.9105, 0.089], ["H", "8i", 0.2615, 0.655, 0.0967], ["P", "8i", 0.0808, 0.5675, 0.3661], ["O", "4g", 0.1498, 0.8729, 0], ["S", "8i", 0.0426, 0.3233, 0.2769], ["S", "8i", 0.1951, 0.0386, 0.2883]], "relaxed_in": "r²SCAN+rVV10", "starting_structure": "a measured one from the Crystallography Open Database"}, "ground_state": {"method": "r²SCAN+rVV10", "program": "dft", "energy_above_hull_meV_per_atom": 14, "band_gap_eV": 2.89, "magnetic_order": "none"}, "notes_on_the_results": {"notes": ["Spin–orbit coupling doesn't change the gap in r²SCAN on this structure, and so is taken not to change HSE06's."]}, "run_times": {"this_property": ["HSE06 single point with band energies (76 atoms, 8 k-points, bands at 6 k-points): 30 s on 32 vCPUs (AMD EPYC).", "r²SCAN single point, 2 runs (76 atoms): 11 s (12 k-points) and 20 s (48 k-points) on 16 vCPUs (AMD EPYC).", "r²SCAN single point with band energies, 3 runs (76 atoms, 12 k-points): from 11 s (bands at 12 k-points) to 34 s (bands at 75 k-points) on 16 vCPUs, summing to 69 s.", "r²SCAN+SOC single point with band energies (76 atoms, 12 k-points, with a search for the band edges over many further k-points): 35 s on 16 vCPUs (Intel Xeon).", "Together these used 52 vCPU-minutes.", "Of these, the runs added for a study of the band edges with spin–orbit coupling (methods run: r²SCAN, r²SCAN+SOC) used 36 vCPU-minutes.", "A calculation may also rest on runs that weren't added for it."]}}